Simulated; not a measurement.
{"series": "Atoms on a site of S, beside a vacancy on a site of S in the same plane of atoms, in monolayer MoS₂", "what_changes": "what is put in", "about": "These values are gathered from the members' own records, and the series may have further members that aren't given here. A pair of members is compared in the methods that have both. The methods disagree on it if two put it in opposite orders, each by more than any stated margin, and it's otherwise too close to tell if one is within that margin. Signs are counted likewise. A percentage is null where the mean size is within the margin. Agreement between methods doesn't show that they're right.", "quantities": [{"quantity": "the neutral defect's formation energy, with every element from its own phase, in eV", "methods_and_checks": ["Plane-wave DFT, of single defects or pairs in free-standing monolayers, in cells of 72 to 252 sites at Γ, with no spin–orbit coupling. Each charge's lowest shape and spin was searched for, and charged cells are corrected to a lone defect. HSE06, r²SCAN+rVV10 and rev-vdW-DF2 are relaxed on their own lattices. The screened hybrid, whose exact exchange follows the sheet's screening, is a single point on HSE06's structure. X_Y is X on a site of Y, v a vacancy, ad an adatom and i an interstitial. The levels missed their lab check, by about 15% of the gap against 12 that were measured on substrates, and ordered those no better than chance. HSE06's type of doping was right in 24 of 26 cases. No formation energy was checked against a measurement."], "members": [{"member": "v_S–v_S", "HSE06": 5.77, "r²SCAN+rVV10": 5.86, "rev-vdW-DF2": 5.62}, {"member": "H_S–v_S", "HSE06": 5.39, "r²SCAN+rVV10": 5.47, "rev-vdW-DF2": 5.31}, {"member": "C_S–v_S", "HSE06": 6.96, "r²SCAN+rVV10": 6.89, "rev-vdW-DF2": 6.61}, {"member": "N_S–v_S", "HSE06": 5.07, "r²SCAN+rVV10": 4.75, "rev-vdW-DF2": 4.57}, {"member": "O_S–v_S", "HSE06": 1.88, "r²SCAN+rVV10": 1.59, "rev-vdW-DF2": 1.44}, {"member": "F_S–v_S", "HSE06": 2.25, "r²SCAN+rVV10": 2.0, "rev-vdW-DF2": 2.14}, {"member": "Si_S–v_S", "HSE06": 6.58, "r²SCAN+rVV10": 6.69, "rev-vdW-DF2": 6.32}, {"member": "P_S–v_S", "HSE06": 4.86, "r²SCAN+rVV10": 4.9, "rev-vdW-DF2": 4.71}, {"member": "Cl_S–v_S", "HSE06": 3.63, "r²SCAN+rVV10": 3.42, "rev-vdW-DF2": 3.45}, {"member": "As_S–v_S", "HSE06": 5.02, "r²SCAN+rVV10": 5.07, "rev-vdW-DF2": 4.89}, {"member": "Se_S–v_S", "HSE06": 3.21, "r²SCAN+rVV10": 3.32, "rev-vdW-DF2": 3.23}, {"member": "Br_S–v_S", "HSE06": 4.06, "r²SCAN+rVV10": 4.14, "rev-vdW-DF2": 4.14}, {"member": "Mo_S–v_S", "HSE06": 7.49, "r²SCAN+rVV10": 7.7, "rev-vdW-DF2": 7.57}, {"member": "Te_S–v_S", "HSE06": 3.91, "r²SCAN+rVV10": 4.05, "rev-vdW-DF2": 3.91}], "agreement": {"margin": 0.1, "all methods": {"on_each_member's_sign": {"agree": 14, "disagree": 0}, "on_each_pair's_order": {"agree": 87, "disagree": 1, "too_close_to_tell": 3}}, "r²SCAN+rVV10 against HSE06": {"on_each_member's_sign": {"agree": 14, "disagree": 0}, "on_each_pair's_order": {"agree": 87, "disagree": 1, "too_close_to_tell": 3}, "mean_difference": -0.0164, "mean_absolute_difference_as_percent_of_the_mean_size": 3.1, "mean_absolute_difference_in_changes_between_members_as_percent_of_their_mean_size": 10.0}, "rev-vdW-DF2 against HSE06": {"on_each_member's_sign": {"agree": 14, "disagree": 0}, "on_each_pair's_order": {"agree": 89, "disagree": 1, "too_close_to_tell": 1}, "mean_difference": -0.155, "mean_absolute_difference_as_percent_of_the_mean_size": 3.8, "mean_absolute_difference_in_changes_between_members_as_percent_of_their_mean_size": 10.5}}}, {"quantity": "the (+1/0) level, in eV above the middle of each method's own gap", "methods_and_checks": ["Plane-wave DFT, of single defects or pairs in free-standing monolayers, in cells of 72 to 252 sites at Γ, with no spin–orbit coupling. Each charge's lowest shape and spin was searched for, and charged cells are corrected to a lone defect. HSE06, r²SCAN+rVV10 and rev-vdW-DF2 are relaxed on their own lattices. The screened hybrid, whose exact exchange follows the sheet's screening, is a single point on HSE06's structure. X_Y is X on a site of Y, v a vacancy, ad an adatom and i an interstitial. The levels missed their lab check, by about 15% of the gap against 12 that were measured on substrates, and ordered those no better than chance. HSE06's type of doping was right in 24 of 26 cases. No formation energy was checked against a measurement."], "members": [{"member": "v_S–v_S", "note": "HSE06's gap is 2.22 eV.", "HSE06": -1.21, "screened hybrid": -1.18}, {"member": "H_S–v_S", "note": "HSE06's gap is 2.22 eV.", "HSE06": -0.48, "screened hybrid": -0.47, "r²SCAN+rVV10": -0.49, "rev-vdW-DF2": -0.48}, {"member": "C_S–v_S", "note": "HSE06's gap is 2.22 eV.", "HSE06": -1.16, "screened hybrid": -1.14, "r²SCAN+rVV10": -1.1, "rev-vdW-DF2": -1.12}, {"member": "N_S–v_S", "note": "HSE06's gap is 2.22 eV.", "HSE06": -1.12, "screened hybrid": -1.09, "r²SCAN+rVV10": -0.98, "rev-vdW-DF2": -0.97}, {"member": "O_S–v_S", "note": "HSE06's gap is 2.22 eV.", "HSE06": -1.17, "screened hybrid": -1.16, "r²SCAN+rVV10": -1.08, "rev-vdW-DF2": -1.11}, {"member": "F_S–v_S", "note": "HSE06's gap is 2.22 eV.", "HSE06": -0.34, "screened hybrid": -0.28, "r²SCAN+rVV10": -0.28, "rev-vdW-DF2": -0.22}, {"member": "Si_S–v_S", "note": "HSE06's gap is 2.22 eV. At the charge +1 the same atoms were 0.4 eV lower as another defect, in r²SCAN+rVV10's rough search, which isn't counted.", "HSE06": -1.05, "screened hybrid": -0.93, "r²SCAN+rVV10": -1.01, "rev-vdW-DF2": -1.02}, {"member": "P_S–v_S", "note": "HSE06's gap is 2.22 eV.", "HSE06": -1.28, "screened hybrid": -1.26, "r²SCAN+rVV10": -1.13, "rev-vdW-DF2": -1.12}, {"member": "Cl_S–v_S", "note": "HSE06's gap is 2.22 eV.", "HSE06": -0.32, "screened hybrid": -0.27, "r²SCAN+rVV10": -0.27, "rev-vdW-DF2": -0.21}, {"member": "As_S–v_S", "note": "HSE06's gap is 2.22 eV. At the charge +1, r²SCAN+rVV10 has another shape or spin than HSE06, and rev-vdW-DF2 starts from that.", "HSE06": -1.28, "screened hybrid": -1.26, "r²SCAN+rVV10": -1.15, "rev-vdW-DF2": -1.12}, {"member": "Se_S–v_S", "note": "HSE06's gap is 2.22 eV.", "HSE06": -1.28, "screened hybrid": -1.26}, {"member": "Br_S–v_S", "note": "HSE06's gap is 2.22 eV.", "HSE06": -0.32, "screened hybrid": -0.28, "r²SCAN+rVV10": -0.28, "rev-vdW-DF2": -0.22}, {"member": "Mo_S–v_S", "note": "HSE06's gap is 2.22 eV.", "HSE06": -0.63, "screened hybrid": -0.58, "r²SCAN+rVV10": -0.56, "rev-vdW-DF2": -0.49}, {"member": "Te_S–v_S", "note": "HSE06's gap is 2.22 eV.", "HSE06": -1.3, "screened hybrid": -1.28}], "agreement": {"margin": 0.1, "all methods": {"on_each_member's_sign": {"agree": 14, "disagree": 0}, "on_each_pair's_order": {"agree": 61, "disagree": 0, "too_close_to_tell": 30}}, "screened hybrid against HSE06": {"on_each_member's_sign": {"agree": 14, "disagree": 0}, "on_each_pair's_order": {"agree": 68, "disagree": 0, "too_close_to_tell": 23}, "mean_difference": 0.0357, "mean_absolute_difference_as_percent_of_the_mean_size": 3.9, "mean_absolute_difference_in_changes_between_members_as_percent_of_their_mean_size": 6.4}, "r²SCAN+rVV10 against HSE06": {"on_each_member's_sign": {"agree": 11, "disagree": 0}, "on_each_pair's_order": {"agree": 40, "disagree": 0, "too_close_to_tell": 15}, "mean_difference": 0.0745, "mean_absolute_difference_as_percent_of_the_mean_size": 9.2, "mean_absolute_difference_in_changes_between_members_as_percent_of_their_mean_size": 12.0}, "rev-vdW-DF2 against HSE06": {"on_each_member's_sign": {"agree": 11, "disagree": 0}, "on_each_pair's_order": {"agree": 38, "disagree": 0, "too_close_to_tell": 17}, "mean_difference": 0.0973, "mean_absolute_difference_as_percent_of_the_mean_size": 11.7, "mean_absolute_difference_in_changes_between_members_as_percent_of_their_mean_size": 14.1}}}, {"quantity": "the (0/-1) level, in eV above the middle of each method's own gap", "methods_and_checks": ["Plane-wave DFT, of single defects or pairs in free-standing monolayers, in cells of 72 to 252 sites at Γ, with no spin–orbit coupling. Each charge's lowest shape and spin was searched for, and charged cells are corrected to a lone defect. HSE06, r²SCAN+rVV10 and rev-vdW-DF2 are relaxed on their own lattices. The screened hybrid, whose exact exchange follows the sheet's screening, is a single point on HSE06's structure. X_Y is X on a site of Y, v a vacancy, ad an adatom and i an interstitial. The levels missed their lab check, by about 15% of the gap against 12 that were measured on substrates, and ordered those no better than chance. HSE06's type of doping was right in 24 of 26 cases. No formation energy was checked against a measurement."], "members": [{"member": "v_S–v_S", "note": "HSE06's gap is 2.22 eV.", "HSE06": 0.53, "screened hybrid": 0.56, "r²SCAN+rVV10": 0.55, "rev-vdW-DF2": 0.61}, {"member": "H_S–v_S", "note": "HSE06's gap is 2.22 eV.", "HSE06": 0.46, "screened hybrid": 0.5, "r²SCAN+rVV10": 0.49, "rev-vdW-DF2": 0.55}, {"member": "C_S–v_S", "note": "HSE06's gap is 2.22 eV.", "HSE06": 0.22, "screened hybrid": 0.2, "r²SCAN+rVV10": 0.22, "rev-vdW-DF2": 0.27}, {"member": "N_S–v_S", "note": "HSE06's gap is 2.22 eV.", "HSE06": -0.1, "screened hybrid": -0.09, "r²SCAN+rVV10": -0.06, "rev-vdW-DF2": -0.09}, {"member": "O_S–v_S", "note": "HSE06's gap is 2.22 eV.", "HSE06": 0.62, "screened hybrid": 0.67, "r²SCAN+rVV10": 0.68, "rev-vdW-DF2": 0.74}, {"member": "F_S–v_S", "note": "HSE06's gap is 2.22 eV.", "HSE06": 0.81, "screened hybrid": 0.85, "r²SCAN+rVV10": 0.81, "rev-vdW-DF2": 0.83}, {"member": "Si_S–v_S", "note": "HSE06's gap is 2.22 eV.", "HSE06": -0.08, "screened hybrid": -0.14, "r²SCAN+rVV10": -0.09, "rev-vdW-DF2": -0.01}, {"member": "P_S–v_S", "note": "HSE06's gap is 2.22 eV.", "HSE06": -0.28, "screened hybrid": -0.25, "r²SCAN+rVV10": -0.22, "rev-vdW-DF2": -0.25}, {"member": "Cl_S–v_S", "note": "HSE06's gap is 2.22 eV.", "HSE06": 0.81, "screened hybrid": 0.85, "r²SCAN+rVV10": 0.82, "rev-vdW-DF2": 0.86}, {"member": "As_S–v_S", "note": "HSE06's gap is 2.22 eV.", "HSE06": -0.35, "screened hybrid": -0.31, "r²SCAN+rVV10": -0.28, "rev-vdW-DF2": -0.28}, {"member": "Se_S–v_S", "note": "HSE06's gap is 2.22 eV.", "HSE06": 0.63, "screened hybrid": 0.67, "r²SCAN+rVV10": 0.66, "rev-vdW-DF2": 0.72}, {"member": "Br_S–v_S", "note": "HSE06's gap is 2.22 eV.", "HSE06": 0.81, "screened hybrid": 0.85, "r²SCAN+rVV10": 0.82, "rev-vdW-DF2": 0.86}, {"member": "Mo_S–v_S", "note": "HSE06's gap is 2.22 eV.", "HSE06": 0.56, "screened hybrid": 0.59, "r²SCAN+rVV10": 0.53, "rev-vdW-DF2": 0.42}, {"member": "Te_S–v_S", "note": "HSE06's gap is 2.22 eV.", "HSE06": 0.62, "screened hybrid": 0.66, "r²SCAN+rVV10": 0.65, "rev-vdW-DF2": 0.71}], "agreement": {"margin": 0.1, "all methods": {"on_each_member's_sign": {"agree": 12, "disagree": 0, "too_close_to_tell": 2}, "on_each_pair's_order": {"agree": 73, "disagree": 0, "too_close_to_tell": 18}}, "screened hybrid against HSE06": {"on_each_member's_sign": {"agree": 12, "disagree": 0, "too_close_to_tell": 2}, "on_each_pair's_order": {"agree": 74, "disagree": 0, "too_close_to_tell": 17}, "mean_difference": 0.025, "mean_absolute_difference_as_percent_of_the_mean_size": 7.4, "mean_absolute_difference_in_changes_between_members_as_percent_of_their_mean_size": 5.9}, "r²SCAN+rVV10 against HSE06": {"on_each_member's_sign": {"agree": 12, "disagree": 0, "too_close_to_tell": 2}, "on_each_pair's_order": {"agree": 74, "disagree": 0, "too_close_to_tell": 17}, "mean_difference": 0.0229, "mean_absolute_difference_as_percent_of_the_mean_size": 5.8, "mean_absolute_difference_in_changes_between_members_as_percent_of_their_mean_size": 7.2}, "rev-vdW-DF2 against HSE06": {"on_each_member's_sign": {"agree": 12, "disagree": 0, "too_close_to_tell": 2}, "on_each_pair's_order": {"agree": 73, "disagree": 0, "too_close_to_tell": 18}, "mean_difference": 0.0486, "mean_absolute_difference_as_percent_of_the_mean_size": 14.0, "mean_absolute_difference_in_changes_between_members_as_percent_of_their_mean_size": 13.0}}}]}